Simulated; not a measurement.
{"subject": "Diffusion of one O adatom on Al(110)", "series": ["Adatoms on Al(110), in which the adatom changes", "O adatoms on metals' fcc (110) faces, in which the substrate's metal changes"], "substrate": "The cell has Al₈₄ and one adatom, in 11.28 × 11.97 Å at 90°, and is 24.0 Å high. It was cut from the fcc crystal (a = 3.990 Å in r²SCAN+rVV10), with close-packed rows along x, and its lowest 36 atoms are held. The clean slab was relaxed in each semilocal method, also from one random shake, which found nothing lower by over 0.02 eV. No other reconstruction was tried, whatever the real face does.", "method": {"r²SCAN+rVV10": "Plane-wave PAW in the DFT code, with a cutoff of 570 eV (the middle of a smooth one), 3 × 3 k-points centred on Γ, Gaussian smearing of 0.15 eV extrapolated to zero, and a dipole correction. Sites and saddles were run without spin, unless a test of each found a lower magnetic state. Each site and saddle is converged to 0.03 eV/Å on DFT's own forces, and each saddle's DFT curvature along its path is negative or nearly zero, unless a doubt says otherwise. Forces had an SCF tolerance of 1e-6 eV an atom, which is looser than the default. Each energy had the default, and the program's search for lower electronic states.", "PBEsol": "Converged in the same way at its own lattice constant (+0.6%), with a cutoff of 510 eV. Its points began at r²SCAN+rVV10's, and it had no search of its own for other sites or paths.", "RPBE": "Converged in the same way at its own lattice constant (+1.9%), with a cutoff of 510 eV. Its points began at r²SCAN+rVV10's, and it had no search of its own for other sites or paths.", "search": "The learned potential PET-MAD-S v1.6.0, corrected to this case's 13 r²SCAN+rVV10 points, proposed the structures. From 7 unlike places it found 4 sites and traced 8 paths between sites. Exchange with the surface's atoms isn't covered. Every energy here is DFT's, but which sites a saddle joins, and the stability of each point in other directions, rest on that corrected potential.", "left_out": "The energies have no zero-point or thermal part, and no spin–orbit coupling. The cell is neutral, and the surface has no defects but those named."}, "known_errors": ["Against 87 measured barriers on flat faces, mostly of metals, r²SCAN+rVV10's median error is 26% (0.08 eV), more often too high than too low, which misses our mark of 20%. Between cases that share an adatom or a substrate and differ by over 0.1 eV, it has the right order in 169 of 186 pairs, with a mean error of 47% of the mean difference. The measurements have errors too, and those of different laboratories sometimes differ severalfold. On the 67 that all three have, the median errors are 25% in r²SCAN+rVV10, 26% in PBEsol and 19% in RPBE.", "Against 26 measured adsorption energies of metal atoms, nearly all on metals, r²SCAN+rVV10's median error is 26% (0.53 eV; always guessing the measured median gives 15%), and it binds too strongly in 21. That misses our mark of 10%.", "A harder search from other starts, begun on another potential, was made for 24 random cases of this sort. It changed none of 31 barriers by over 0.03 eV, and 2 more had a value in only one of the searches. Rearranged structures are only met by chance, and it met one over 0.1 eV below the usual search's lowest in 1 of those cases. In one its lowest site was 1.6 eV (20%) higher.", "In 15 random cases on flat metals, two more layers with a finer k-mesh and more vacuum changed barriers by a mean of 0.01 eV (2% of their mean size) and at most 0.03 eV, and adsorption energies by a mean of 0.04 eV (1% or less of their mean size) and at most 0.14 eV. In 1 case the larger cell gave no barrier. In one more the two cells' lowest sites were unlike structures, 2.8 eV apart.", "In 11 random cases on flat metals, a wider cell changed barriers by a mean of 0.01 eV (3% of their mean size) and at most 0.07 eV, and adsorption energies by a mean of 0.04 eV (1% of their mean size) and at most 0.11 eV. In one more the two cells' lowest sites were unlike structures, 1.1 eV apart."], "meanings": "An adsorption energy is from the clean slab and the free atom, and is negative where the atom binds. A barrier for hopping is the highest saddle on the lowest route that was found from the adatom's lowest site to a copy of it, less that site's energy. A structure counts as rearranged, and not as a site, if an atom of the slab has left its place, or if the adatom lies over 2 Å below where it would touch the slab from above (by covalent radii).", "energies_eV": {"barrier for hopping, in the easiest direction": {"r²SCAN+rVV10": 0.942, "PBEsol": 0.798, "RPBE": 0.778}, "adsorption energy": {"r²SCAN+rVV10": -7.164, "PBEsol": -7.523, "RPBE": -6.623}}, "agreement_between_methods": ["The barrier for hopping spans 0.164 eV among these 3 methods, or 20% of their mean size.", "The adsorption energy spans 0.900 eV among these 3 methods, or 13% of their mean size.", "They agree on the sign of each energy that more than one of them gives."], "rates_per_second": {"about": "At 25, 100, 250 and 400 °C, for crossing one copy of that saddle from the site that its barrier counts from, by transition-state theory with no tunnelling or recrossing. Every method takes r²SCAN+rVV10's prefactors, which treat the adatom alone, on a held slab, as a quantum harmonic oscillator. The prefactors haven't been checked against measurements, and an error of 0.1 eV in a barrier changes a rate 49-fold at 25 °C and 5.6-fold at 400 °C.", "hopping, in the easiest direction": {"prefactor": "1.1e13, 1.1e13, 1.0e13, 1.0e13 (from vibrations of 10.3, 12.2 and 15.8 THz at the site, and 13.3 and 14.7 THz across the saddle)", "r²SCAN+rVV10": "1.4e-3, 2.1e0, 8.8e3, 9.1e5", "PBEsol": "3.7e-1, 1.8e2, 2.2e5, 1.1e7", "RPBE": "8.0e-1, 3.4e2, 3.4e5, 1.5e7", "fastest_over_slowest": "5.9e2, 1.6e2, 38, 17"}}, "routes_in_r²SCAN+rVV10": {"barrier for hopping, in the easiest direction": "Routes of this height span the whole plane. On the corrected potential one of them has 4 moves, of 1.5, 0.7, 0.7 and 1.5 Å, and advances by (-2.8, 0.0) Å."}, "sites_and_saddles_in_r²SCAN+rVV10": {"lowest site": {"place": "0.8 Å from a short bridge, on a row", "nearest_neighbours_A": "2 Al at 1.81, 1 Al at 1.91", "height_over_the_clean_slab's_outermost_atom_A": 0.43, "most_displaced_atom_of_the_slab": "Al, by 0.22 Å", "adatom's_Bader_charge_e": -1.84, "adatom's_Hirshfeld_moment_muB": 0.0, "change_in_the_work_function_eV": -0.03, "atoms_around_the_adatom_A": "O 0.00 0.00 0.00; Al 1.53 0.88 -0.44; Al -1.53 0.88 -0.44; Al 0.00 -1.19 -1.49; Al 0.00 2.83 -1.73; Al 2.83 -1.21 -1.72; Al -2.83 -1.21 -1.72; Al 1.41 0.78 -3.19; Al -1.41 0.78 -3.19; Al 1.43 -3.27 -0.43; Al -1.43 -3.27 -0.43"}, "saddle of the hop": {"energy_over_the_lowest_site_eV": 0.942, "place": "0.7 Å from a hollow of the trough", "nearest_neighbours_A": "1 Al at 1.79, 1 Al at 1.82", "height_over_the_clean_slab's_outermost_atom_A": 0.35, "most_displaced_atom_of_the_slab": "Al, by 0.21 Å", "adatom's_Bader_charge_e": -1.77, "adatom's_Hirshfeld_moment_muB": 0.0, "change_in_the_work_function_eV": 0.01, "adatom's_rough_share_of_the_motion_along_the_path": 0.75, "atoms_around_the_adatom_A": "O 0.00 0.00 0.00; Al -0.98 -1.46 -0.34; Al 0.60 0.44 -1.66; Al -0.85 2.27 -0.29; Al 2.06 -1.60 -0.29; Al -2.40 0.46 -1.82; Al 2.00 2.53 -0.34; Al -0.90 -1.54 -3.12; Al 3.36 0.46 -1.61; Al 0.52 -3.46 -1.50; Al 1.94 -1.55 -3.09; Al -0.87 2.42 -3.07; Al -3.70 -1.51 -0.38"}, "other site 1": {"energy_over_the_lowest_site_eV": 0.175, "place": "a short bridge, on a row", "nearest_neighbours_A": "2 Al at 1.73", "height_over_the_clean_slab's_outermost_atom_A": 1.0, "most_displaced_atom_of_the_slab": "Al, by 0.13 Å", "adatom's_Bader_charge_e": -1.72, "adatom's_Hirshfeld_moment_muB": 0.0, "change_in_the_work_function_eV": 0.13, "atoms_around_the_adatom_A": "O 0.00 0.00 0.00; Al 1.47 0.00 -0.92; Al -1.47 0.00 -0.92; Al 0.00 -2.05 -2.40; Al 0.00 2.05 -2.40; Al 1.40 0.00 -3.74; Al -1.40 0.00 -3.74; Al 2.81 1.99 -2.26; Al -2.81 1.99 -2.26; Al 2.81 -1.99 -2.26; Al -2.81 -1.99 -2.26"}}, "clean_surface": {"work_function_eV": {"r²SCAN+rVV10": 4.03, "PBEsol": 4.01, "RPBE": 3.91}}, "free_atom": {"moment_muB": {"r²SCAN+rVV10": 2.0, "PBEsol": 2.0, "RPBE": 2.0}}, "run_times": ["r²SCAN+rVV10 relaxation of a bulk metal in the DFT code (1 atoms): 7 s on 8 vCPUs (AMD EPYC).", "r²SCAN+rVV10 relaxation of a clean slab (84 atoms): 137 s on 16 vCPUs (AMD EPYC).", "search for sites and paths on the learned potential PET-MAD-S v1.6.0 (85 atoms): 289 s on 8 vCPUs (Intel Xeon).", "r²SCAN+rVV10 single points that steer the search in the DFT code, 3 runs (85 atoms): 11 to 14 s each on one H100.", "search for sites and paths on the learned potential PET-MAD-S v1.6.0, corrected to the DFT points so far, 3 runs (85 atoms): 238 to 411 s each on 8 vCPUs (AMD EPYC).", "r²SCAN+rVV10 points that settle a minimum, and its search for lower states, in the DFT code, 2 runs (85 atoms): 27 to 37 s each on one H100.", "r²SCAN+rVV10 points that settle a saddle, and its search for lower states, in the DFT code (85 atoms): 35 s on one H100.", "r²SCAN+rVV10 single point of a clean slab, with the search for lower states, in the DFT code (84 atoms): 17 s on one H100.", "r²SCAN+rVV10 states of a free atom in the DFT code (1 atoms): 51 s on 8 vCPUs (AMD EPYC).", "r²SCAN+rVV10 single points for the adatom's vibrations in the DFT code, 2 runs (85 atoms): 19 to 21 s each on one H100.", "PBEsol relaxation of a bulk metal in the DFT code (1 atoms): 5 s on 8 vCPUs (AMD EPYC).", "PBEsol relaxation of a clean slab, 2 runs (84 atoms): 12 to 55 s each on 16 vCPUs (AMD EPYC).", "PBEsol single point of a clean slab, with the search for lower states, in the DFT code (84 atoms): 16 s on one H100.", "PBEsol states of a free atom in the DFT code (1 atoms): 16 s on 8 vCPUs (AMD EPYC).", "PBEsol points that settle a minimum, and its search for lower states, in the DFT code, 2 runs (85 atoms): 32 to 41 s each on one H100.", "PBEsol points that settle a saddle, and its search for lower states, in the DFT code (85 atoms): 29 s on one H100.", "RPBE relaxation of a bulk metal in the DFT code (1 atoms): 6 s on 8 vCPUs (AMD EPYC).", "RPBE relaxation of a clean slab, 2 runs (84 atoms): 13 to 66 s each on 16 vCPUs (AMD EPYC).", "RPBE single point of a clean slab, with the search for lower states, in the DFT code (84 atoms): 19 s on one H100.", "RPBE states of a free atom in the DFT code (1 atoms): 16 s on 8 vCPUs (AMD EPYC).", "RPBE points that settle a minimum, and its search for lower states, in the DFT code, 2 runs (85 atoms): 30 to 33 s each on one H100.", "RPBE points that settle a saddle, and its search for lower states, in the DFT code (85 atoms): 76 s on one H100."]}